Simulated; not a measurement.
{"material": "amorphous SiO₂/largely crystalline HfO₂ with an oxide layer of 50% Mg and 50% U", "family": "dipole layers between amorphous silica and largely crystalline hafnia", "design": {"dopant": "U", "codopant": "Mg", "share": 50}, "added_cations_1e14_per_cm2": {"Mg": 3.63, "U": 3.63}, "method": "Learned potentials made this structure. NEP89 quenched the two films, and PET-MAD relaxed them, and then, with every mass set to 25 u, melted the middle of the stack at 5000 K, held it at 3200 K for 4.5 ps, cooled it to 1400 K in 9 ps and then to 100 K, and relaxed it. r²SCAN at 500 eV (PAW, Γ point, dipole correction) then relaxed it for up to 12 steps, towards 0.12 eV/Å. Atoms tagged 0 stayed where the potentials put them, and those tagged 2 moved as one body. The undoped stacks' and crystalline oxides' values were calculated beforehand in the DFT code, with the same PAW files. A threshold shift is the vacuum step of a blank, which is the same stack with a layer of HfO₂, less this stack's.", "check_against_measurements": "This method missed its check: for six elements, differences between mean shifts were 0.32 V off, where 0.25 was allowed and predicting no change gives 0.44. That supports a large change's direction, and not its size. The other quantities are unchecked. No measured shift was compared for U.", "limits": "There is no silicon channel, gate metal or fixed charge, and the layer was put at the interface by hand. The potentials have no explicit long-range electrostatics. PET-MAD's energies favour large dipoles more than r²SCAN's do, so it probably exaggerates differences between layers. The slab's free faces can set its gap. The melt's height is fixed by an assumed volume for each oxide, which the added thickness mostly repeats.", "note": "This is one small glass. Its step scatters from glass to glass by 0.6 to 1.2 V, depending on the layer, so only the mean of many is a prediction. A state's shares are as the DFT code divides it among the atoms, and another division would give other shares.", "zero_of_the_shifts": "The blank only adds HfO₂ to HfO₂, which should shift nothing, yet its vacuum step lies 0.26 ± 0.05 V from that of the stack with no layer, for an unknown cause. So the zero of these shifts is unsure by about that much, and those from the blank were mostly more negative than the measured ones.", "threshold_shift_of_all_cells_V": {"mean": -0.366, "standard_error": 0.068, "cells": 126, "mean_from_the_stack_with_no_layer": -0.092}, "r2SCAN": {"vacuum_step_hafnia_less_silica_eV": -0.257, "slab_gap_eV": 1.068, "highest_filled_state_shares": {"Si": 0.02, "O": 0.95, "Hf": 0.0, "Mg": 0.02, "U": 0.01}, "lowest_empty_state_shares": {"Si": 0.0, "O": 0.1, "Hf": 0.0, "Mg": 0.0, "U": 0.89}, "threshold_shift_V": -1.116, "largest_force_left_eV_per_angstrom": 0.103, "dopants": {"Mg": {"effective_coordination_number": 4.11, "oxygen_bond_angstrom": 2.01, "share_of_its_oxygens_on_Si": 0.76, "share_of_its_oxygens_on_Hf": 0.41}, "U": {"effective_coordination_number": 4.63, "oxygen_bond_angstrom": 2.025, "share_of_its_oxygens_on_Si": 0.3, "share_of_its_oxygens_on_Hf": 0.45}}, "Si_O_Si_bridges": 39, "oxygens_on_one_Si": 18, "O_O_bonds": 0}, "structure_from_the_learned_potentials": {"cell_angstrom": [10.5, 10.5, 29.0], "elements": "Si Si Si O Si O Si O O O O Si Si Si Si O O Si O Si Si O O Si O Si O O Si O O Si O Si O Si Si O Si Si Si O O O O O O O O Si O O O O Si O O O O O O O O O O O O O O O O O O Hf Hf O O O O O O O O O Hf O O O O O O O O Hf O O O Hf O Hf O O Hf O Hf Hf Hf O O O Hf O O Hf Hf O O Hf O O Hf Hf O O O Hf Hf O O Hf Hf O Hf O O O O Hf Hf O O Hf O O O O Mg O O Mg O U O O O O O Mg U O O U U O O Mg O O", "tags": "101111000111011101011101101001101000010001110000010101001001000001010111211112112111222122212111221211221122222222112222112121111211212112121221111111111111111111111111", "positions_angstrom": [[3.48, 8.065, 12.536], [4.583, 10.281, 6.055], [4.488, 6.345, 10.347], [8.631, 3.29, 15.225], [5.364, 3.722, 15.765], [8.397, 3.863, 10.057], [7.96, 3.932, 8.441], [3.571, 0.845, 5.297], [2.392, 4.998, 7.559], [3.579, 3.103, 11.545], [5.769, 6.98, 9.563], [7.449, 3.565, 11.46], [2.43, 1.911, 5.814], [2.52, 0.057, 11.187], [4.724, 3.212, 10.343], [3.18, 0.698, 9.848], [4.439, 0.126, 7.658], [9.315, 4.26, 16.325], [9.932, 1.533, 7.314], [1.931, 3.744, 11.891], [9.963, 10.382, 10.718], [0.794, 10.259, 14.351], [4.771, 2.489, 8.836], [4.419, 0.135, 13.541], [4.778, 4.787, 10.122], [3.667, 1.329, 8.46], [3.118, 6.663, 9.602], [2.744, 3.464, 5.386], [8.448, 7.494, 6.612], [7.38, 6.719, 14.958], [0.878, 2.732, 12.512], [3.612, 7.319, 6.342], [2.832, 8.959, 11.326], [7.721, 10.218, 5.874], [0.664, 5.128, 5.694], [2.115, 6.365, 8.391], [6.062, 6.389, 8.081], [4.997, 7.7, 17.425], [2.249, 4.91, 5.934], [8.604, 1.15, 8.167], [9.87, 1.815, 5.71], [0.969, 0.404, 11.061], [10.334, 8.973, 9.953], [9.083, 6.672, 10.407], [9.361, 3.34, 5.372], [0.924, 1.578, 5.245], [7.606, 2.42, 7.982], [9.434, 7.773, 7.89], [8.337, 8.736, 5.572], [9.953, 7.551, 9.375], [4.711, 6.505, 7.221], [8.198, 2.731, 12.634], [7.852, 10.403, 7.486], [9.087, 10.212, 12.0], [9.651, 4.77, 6.116], [9.295, 4.494, 7.689], [0.651, 6.457, 9.081], [6.132, 10.405, 5.528], [3.072, 6.178, 5.286], [2.364, 4.782, 13.095], [4.128, 8.732, 5.756], [7.008, 7.414, 7.306], [8.808, 6.131, 5.782], [6.715, 4.896, 8.07], [2.352, 7.602, 7.352], [7.237, 3.279, 19.104], [8.712, 0.802, 5.13], [4.346, 6.836, 11.878], [2.51, 1.845, 7.441], [9.136, 0.835, 9.648], [5.716, 5.086, 16.534], [9.992, 3.452, 17.576], [8.665, 1.71, 23.796], [4.748, 6.878, 19.423], [4.723, 9.511, 16.51], [10.477, 4.922, 15.349], [3.005, 6.618, 18.725], [8.635, 3.461, 21.842], [7.175, 7.983, 12.45], [0.146, 6.897, 18.518], [0.98, 8.696, 23.87], [4.653, 8.727, 20.212], [8.492, 0.426, 15.021], [9.565, 5.242, 20.177], [4.79, 5.199, 22.326], [8.669, 8.703, 23.806], [8.632, 10.45, 21.85], [6.645, 9.2, 16.093], [5.909, 3.452, 22.03], [3.419, 1.703, 23.808], [8.638, 6.961, 21.84], [4.732, 1.728, 20.149], [0.665, 6.955, 22.041], [3.359, 3.348, 19.742], [4.563, 4.997, 20.205], [2.098, 1.361, 19.829], [3.421, 8.694, 23.796], [7.379, 6.952, 23.422], [9.92, 1.734, 20.156], [10.045, 5.207, 22.327], [3.859, 0.334, 15.073], [6.857, 6.628, 18.909], [7.374, 3.456, 23.422], [3.386, 6.932, 21.848], [9.104, 3.443, 19.5], [1.708, 7.616, 17.662], [10.045, 8.702, 22.339], [3.38, 10.456, 21.851], [3.38, 3.443, 21.842], [3.419, 5.19, 23.802], [10.046, 1.704, 22.334], [0.978, 1.705, 23.864], [0.976, 5.205, 23.86], [7.377, 10.454, 23.43], [0.394, 0.067, 19.485], [3.758, 3.626, 15.409], [0.657, 3.454, 22.044], [2.13, 10.45, 23.44], [6.23, 8.7, 23.854], [0.658, 10.452, 22.056], [3.543, 10.431, 19.735], [7.273, 1.981, 14.321], [6.224, 5.203, 23.852], [4.279, 3.188, 17.997], [8.666, 5.211, 23.793], [5.962, 1.995, 18.366], [0.904, 6.705, 14.569], [2.3, 1.473, 17.211], [0.542, 7.938, 15.961], [2.129, 6.946, 23.433], [8.361, 10.062, 16.894], [7.488, 0.697, 18.125], [4.788, 1.704, 22.332], [4.743, 0.182, 18.061], [6.226, 1.709, 23.855], [2.374, 7.56, 13.568], [6.146, 2.354, 16.278], [4.797, 8.698, 22.329], [9.037, 7.156, 19.507], [5.904, 10.453, 22.046], [1.121, 2.552, 15.333], [2.129, 3.45, 23.431], [5.911, 6.949, 22.031], [9.63, 5.202, 12.628], [1.455, 4.343, 10.5], [8.455, 5.381, 17.088], [4.112, 4.045, 13.393], [2.71, 9.173, 16.612], [1.831, 4.047, 18.625], [9.47, 9.682, 13.724], [9.883, 8.887, 20.181], [1.988, 3.863, 16.655], [2.146, 5.878, 16.275], [9.85, 7.7, 13.6], [8.446, 8.206, 17.733], [10.359, 0.03, 17.536], [1.972, 9.302, 19.127], [10.195, 4.973, 10.427], [8.299, 6.615, 12.618], [3.284, 0.665, 12.507], [4.54, 9.014, 13.358], [6.948, 6.83, 16.811], [1.588, 0.435, 15.86], [6.138, 2.736, 10.993], [5.899, 3.671, 14.198], [10.105, 3.438, 13.726], [5.836, 0.873, 13.502], [7.01, 5.045, 11.921]]}, "structure_after_r2SCAN": {"cell_angstrom": [10.5, 10.5, 29.0], "elements": "Si Si Si O Si O Si O O O O Si Si Si Si O O Si O Si Si O O Si O Si O O Si O O Si O Si O Si Si O Si Si Si O O O O O O O O Si O O O O Si O O O O O O O O O O O O O O O O O O Hf Hf O O O O O O O O O Hf O O O O O O O O Hf O O O Hf O Hf O O Hf O Hf Hf Hf O O O Hf O O Hf Hf O O Hf O O Hf Hf O O O Hf Hf O O Hf Hf O Hf O O O O Hf Hf O O Hf O O O O Mg O O Mg O U O O O O O Mg U O O U U O O Mg O O", "tags": "101111000111011101011101101001101000010001110000010101001001000001010111211112112111222122212111221211221122222222112222112121111211212112121221111111111111111111111111", "positions_angstrom": [[3.488, 7.97, 12.459], [4.583, 10.281, 6.055], [4.512, 6.306, 10.319], [8.71, 2.998, 15.077], [5.457, 3.36, 15.624], [8.408, 3.849, 10.041], [7.96, 3.932, 8.441], [3.571, 0.845, 5.297], [2.392, 4.998, 7.559], [3.595, 3.06, 11.516], [5.782, 6.975, 9.561], [7.465, 3.51, 11.421], [2.43, 1.911, 5.814], [2.553, -0.0, 11.154], [4.744, 3.185, 10.328], [3.194, 0.696, 9.844], [4.439, 0.126, 7.658], [9.459, 3.897, 16.182], [9.932, 1.533, 7.314], [1.961, 3.68, 11.83], [9.953, 10.406, 10.721], [0.933, 9.914, 14.221], [4.771, 2.489, 8.836], [4.47, 0.011, 13.471], [4.81, 4.755, 10.101], [3.667, 1.329, 8.46], [3.134, 6.632, 9.596], [2.744, 3.464, 5.386], [8.448, 7.494, 6.612], [7.579, 6.287, 14.738], [0.919, 2.624, 12.373], [3.612, 7.319, 6.342], [2.916, 8.911, 11.248], [7.721, 10.218, 5.874], [0.664, 5.128, 5.694], [2.115, 6.365, 8.391], [6.062, 6.389, 8.081], [5.171, 7.329, 17.173], [2.249, 4.91, 5.934], [8.604, 1.15, 8.167], [9.87, 1.815, 5.71], [1.001, 0.313, 11.026], [10.225, 8.946, 10.019], [9.058, 6.595, 10.373], [9.361, 3.34, 5.372], [0.924, 1.578, 5.245], [7.606, 2.42, 7.982], [9.434, 7.773, 7.89], [8.337, 8.736, 5.572], [9.922, 7.534, 9.38], [4.711, 6.505, 7.221], [8.278, 2.644, 12.507], [7.852, 10.403, 7.486], [9.095, 10.37, 12.03], [9.651, 4.77, 6.116], [9.295, 4.494, 7.689], [0.662, 6.481, 9.1], [6.132, 10.405, 5.528], [3.072, 6.178, 5.286], [2.359, 4.678, 13.101], [4.128, 8.732, 5.756], [7.008, 7.414, 7.306], [8.808, 6.131, 5.782], [6.715, 4.896, 8.07], [2.352, 7.602, 7.352], [7.389, 2.89, 18.841], [8.712, 0.802, 5.13], [4.409, 6.766, 11.853], [2.51, 1.845, 7.441], [9.153, 0.854, 9.64], [5.876, 4.734, 16.358], [10.162, 3.043, 17.38], [8.867, 1.308, 23.529], [4.897, 6.477, 19.219], [4.893, 9.116, 16.211], [10.666, 4.492, 15.22], [3.199, 6.249, 18.444], [8.837, 3.059, 21.574], [7.323, 8.018, 12.484], [0.361, 6.505, 18.303], [1.182, 8.294, 23.602], [4.835, 8.348, 19.95], [8.575, 0.164, 14.906], [9.75, 4.837, 19.914], [4.991, 4.796, 22.058], [8.87, 8.3, 23.538], [8.834, 10.047, 21.582], [6.832, 8.763, 15.845], [6.111, 3.05, 21.762], [3.621, 1.301, 23.541], [8.84, 6.558, 21.573], [4.932, 1.327, 19.874], [0.867, 6.553, 21.773], [3.538, 2.94, 19.489], [4.733, 4.584, 19.94], [2.297, 0.966, 19.642], [3.623, 8.291, 23.529], [7.581, 6.549, 23.155], [10.102, 1.327, 19.889], [10.247, 4.804, 22.06], [3.994, 0.216, 15.021], [7.005, 6.273, 18.709], [7.576, 3.054, 23.155], [3.588, 6.53, 21.581], [9.235, 3.035, 19.329], [1.876, 7.21, 17.378], [10.247, 8.299, 22.072], [3.582, 10.053, 21.584], [3.582, 3.041, 21.575], [3.621, 4.787, 23.535], [10.248, 1.302, 22.067], [1.18, 1.302, 23.597], [1.178, 4.802, 23.593], [7.578, 10.051, 23.163], [0.593, -0.333, 19.275], [3.857, 3.303, 15.232], [0.859, 3.052, 21.776], [2.332, 10.048, 23.172], [6.432, 8.297, 23.586], [0.86, 10.049, 21.789], [3.739, 10.03, 19.474], [7.376, 1.693, 14.146], [6.426, 4.8, 23.584], [4.455, 2.799, 17.727], [8.868, 4.808, 23.525], [6.123, 1.586, 18.129], [0.93, 6.27, 14.161], [2.384, 1.115, 17.104], [0.685, 7.344, 15.708], [2.33, 6.544, 23.165], [8.517, 9.683, 16.701], [7.63, 0.268, 17.946], [4.99, 1.301, 22.064], [4.898, -0.235, 17.767], [6.428, 1.307, 23.588], [2.322, 7.396, 13.357], [6.287, 1.985, 16.049], [4.999, 8.295, 22.062], [9.24, 6.748, 19.267], [6.106, 10.051, 21.778], [1.32, 2.129, 15.128], [2.331, 3.048, 23.163], [6.113, 6.546, 21.764], [9.822, 5.146, 12.645], [1.517, 4.36, 10.47], [8.648, 5.047, 16.958], [4.169, 3.887, 13.338], [2.873, 8.763, 16.251], [2.006, 3.7, 18.408], [9.564, 9.524, 13.596], [10.092, 8.483, 19.922], [2.047, 3.493, 16.443], [2.359, 5.412, 16.095], [9.931, 7.59, 13.422], [8.619, 7.804, 17.496], [10.514, -0.392, 17.298], [2.17, 8.947, 18.784], [10.242, 4.945, 10.381], [8.337, 6.54, 12.592], [3.32, 0.583, 12.483], [4.504, 8.869, 13.384], [7.099, 6.469, 16.63], [1.738, 0.069, 15.73], [6.151, 2.692, 10.969], [5.977, 3.368, 14.042], [10.038, 3.242, 13.492], [5.932, 0.615, 13.308], [7.042, 4.981, 11.932]]}, "run_times": ["melt and quench of 2 cells with the learned potential PET-MAD, 64 runs (168 atoms): 2,465 to 4,937 s each on 4 vCPUs (AMD EPYC, Intel Xeon).", "r²SCAN relaxation, 128 runs (168 atoms): 427 to 2,432 s each on 16 vCPUs (AMD EPYC, Intel Xeon).", "HSE06 single point, 4 runs (168 atoms): 837 to 1,033 s each on 16 vCPUs (AMD EPYC)."]}